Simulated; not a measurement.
{"material": "amorphous Hf₀.₉Al₀.₁O₁.₁₉N₀.₅₁ on GaP", "family": "amorphous insulators on silicon, germanium and other cubic channels", "design": {"channel": "GaP", "host": "Hf", "guest": "Al", "share": 0.1, "nitrogen": 0.3}, "what": "one periodic stack of amorphous Hf₀.₉Al₀.₁O₁.₁₉N₀.₅₁ and GaP(001), with two interfaces", "formula": "Al5Ga48Hf42N27O63P40", "method": "A stack is periodic, with two abrupt interfaces on GaP(001), and has no native oxide, interlayer, hydrogen or fixed charge. Both of the channel's faces end in Ga. The insulator has just enough extra anions to take the electrons of the faces' cut bonds. The insulator was melted and quenched between the faces by the learned potential PET-MAD, with every mass set to 25 u, under restraints that keep the channel whole, its back bonds free of anions, the anions apart and the film unpolarised. Then r²SCAN relaxed it for up to about eight steps at one k-point, with the channel's inner planes held, and lined up the two sides by the potentials at their atoms. The insulator's edges are medians over 6 cells of the glass alone, which PET-MAD quenched and r²SCAN relaxed. They are from PBE0 with 1/ε∞ of exact exchange, in one snapshot of PET-MAD's zero-point and 300 K vibrations. The channel's edges are HSE06's at r²SCAN's lattice, with the valence edge raised as spin–orbit coupling raises r²SCAN's. The code is our DFT code, but for the channel's lattice and spin–orbit shift and the glass's ε∞, which are VASP's.", "check_against_measurements": {"summary": "This method failed its check, against internal photoemission from one group on 12 channels and photoemission from seven groups on silicon. Between channels, a change in the insulator's conduction edge over the channel's valence edge was 0.68 eV off (root mean square), where 0.5 was allowed and predicting no change gives 0.70. A change of insulator was 0.69 eV off for electrons, against 0.64, and 0.87 for holes, against 0.92. Without silica, both were about twice as far off as predicting no change. Against internal photoemission, the conduction edges of insulators other than silica lay 0.5 eV too low on silicon, on average, and 0.5 eV too high on germanium. Barriers for holes were 0.7 eV too high on average, and Al₂O₃'s and HfO₂'s on silicon 0.9 to 2.3 eV too high. Nine of the alloy channels weren't compared, SiGe among them. The channel's gap, which the barrier for electrons subtracts, is unchecked, as are the density, the permittivity and the bonds.", "properties": {}}, "caveats": ["The potential feels no long-range field, and it sets where the ions near the interface end up, and so the interface's dipole. Melting eight pairs again in r²SCAN moved their mean barriers by up to 0.7 eV, and the standard errors leave that out.", "A stack has a gap if r²SCAN gives it over 0.3 eV at its one k-point. The others are averaged in, and the mean is unsound if they are the majority.", "By our own rule, a cell is partly crystallised if its cations' strongest Bragg peak is over half a perfect crystal's. Glassy ones have 0.15 to 0.4 of it, and some lie between.", "The hybrid's gaps of these glasses can miss those of real films by about 2 eV either way. Silica's is 9.9 eV against a measured 8.9 (Afanas'ev and Stesmans, 2000)."], "this_stack": {"electron_barrier_ev": -0.031, "hole_barrier_ev": 2.175, "r2scan_gap_at_one_k_point_ev": 1.695}, "mean_of_all_stacks": {"electron_barrier_ev": 0.729, "hole_barrier_ev": 1.415, "percent_with_a_gap": 100.0}, "partly_crystallised": false, "strongest_bragg_peak_of_the_cations": 0.412, "mean_atom_of_the_channel_faces": {"bonds_to_insulator_anions": 1.938, "bonds_to_insulator_cations": 0.188, "bonds_along_the_face": 0.0, "share_with_under_four_bonds": 0.062}, "largest_force_left_ev_angstrom": 0.38, "quench_ps": 13.8, "structure_from_learned_potential": {"lattice_angstrom": [[10.9, 0.0, 0.0], [0.0, 10.9, 0.0], [0.0, 0.0, 31.227]], "sites_fractional": [["Ga", 0.9865, 0.9779, 0.4348], ["Ga", 0.2874, 0.2862, 0.439], ["Ga", 0.9913, 0.4756, 0.4382], ["Ga", 0.2216, 0.6955, 0.4391], ["Ga", 0.5453, 0.038, 0.4369], ["Ga", 0.7696, 0.2542, 0.4385], ["Ga", 0.523, 0.4741, 0.4463], ["Ga", 0.779, 0.773, 0.4227], ["P", 0.1306, 0.369, 0.3941], ["P", 0.3815, 0.1278, 0.3974], ["P", 0.1337, 0.8644, 0.3969], ["P", 0.3877, 0.6143, 0.3991], ["P", 0.6343, 0.3696, 0.393], ["P", 0.8842, 0.1246, 0.3929], ["P", 0.6207, 0.8786, 0.3921], ["P", 0.878, 0.6136, 0.391], ["Ga", 0.0054, 0.2492, 0.3493], ["Ga", 0.2525, 0.9993, 0.3521], ["Ga", 0.003, 0.7494, 0.3496], ["Ga", 0.2551, 0.5009, 0.3515], ["Ga", 0.5023, 0.2519, 0.3502], ["Ga", 0.7532, 0.004, 0.3488], ["Ga", 0.4929, 0.7458, 0.3507], ["Ga", 0.7466, 0.498, 0.3484], ["P", 0.125, 0.125, 0.3054], ["P", 0.375, 0.375, 0.3054], ["P", 0.125, 0.625, 0.3054], ["P", 0.375, 0.875, 0.3054], ["P", 0.625, 0.125, 0.3054], ["P", 0.875, 0.375, 0.3054], ["P", 0.625, 0.625, 0.3054], ["P", 0.875, 0.875, 0.3054], ["Ga", 0.0, 0.0, 0.2618], ["Ga", 0.25, 0.25, 0.2618], ["Ga", 0.0, 0.5, 0.2618], ["Ga", 0.25, 0.75, 0.2618], ["Ga", 0.5, 0.0, 0.2618], ["Ga", 0.75, 0.25, 0.2618], ["Ga", 0.5, 0.5, 0.2618], ["Ga", 0.75, 0.75, 0.2618], ["P", 0.125, 0.375, 0.2182], ["P", 0.375, 0.125, 0.2182], ["P", 0.125, 0.875, 0.2182], ["P", 0.375, 0.625, 0.2182], ["P", 0.625, 0.375, 0.2182], ["P", 0.875, 0.125, 0.2182], ["P", 0.625, 0.875, 0.2182], ["P", 0.875, 0.625, 0.2182], ["Ga", 0.0, 0.25, 0.1745], ["Ga", 0.25, 0.0, 0.1745], ["Ga", 0.0, 0.75, 0.1745], ["Ga", 0.25, 0.5, 0.1745], ["Ga", 0.5, 0.25, 0.1745], ["Ga", 0.75, 0.0, 0.1745], ["Ga", 0.5, 0.75, 0.1745], ["Ga", 0.75, 0.5, 0.1745], ["P", 0.125, 0.125, 0.1309], ["P", 0.375, 0.375, 0.1309], ["P", 0.125, 0.625, 0.1309], ["P", 0.375, 0.875, 0.1309], ["P", 0.625, 0.125, 0.1309], ["P", 0.875, 0.375, 0.1309], ["P", 0.625, 0.625, 0.1309], ["P", 0.875, 0.875, 0.1309], ["Ga", 0.9992, 0.0045, 0.0862], ["Ga", 0.2478, 0.2495, 0.085], ["Ga", 0.0044, 0.4998, 0.0865], ["Ga", 0.2521, 0.7486, 0.0858], ["Ga", 0.4982, 0.002, 0.0858], ["Ga", 0.7401, 0.2619, 0.0866], ["Ga", 0.4985, 0.5007, 0.086], ["Ga", 0.748, 0.7554, 0.0883], ["P", 0.1392, 0.3866, 0.0386], ["P", 0.364, 0.1185, 0.041], ["P", 0.1253, 0.8747, 0.0423], ["P", 0.3924, 0.6359, 0.0398], ["P", 0.6157, 0.3849, 0.0388], ["P", 0.8762, 0.1449, 0.0457], ["P", 0.6356, 0.8857, 0.0444], ["P", 0.8691, 0.625, 0.0477], ["Ga", 0.969, 0.3, 0.004], ["Ga", 0.2792, 0.9522, 0.9958], ["Ga", 0.001, 0.7361, 0.0051], ["Ga", 0.2647, 0.5316, 0.9926], ["Ga", 0.5009, 0.234, 0.999], ["Ga", 0.7354, 0.0431, 0.0027], ["Ga", 0.5269, 0.7608, 0.9947], ["Ga", 0.7411, 0.529, 0.9965], ["Hf", 0.0854, 0.0929, 0.8077], ["Hf", 0.366, 0.0609, 0.6108], ["O", 0.3742, 0.4917, 0.7621], ["O", 0.2508, 0.6931, 0.5811], ["O", 0.7827, 0.7956, 0.5523], ["O", 0.8795, 0.018, 0.8098], ["Hf", 0.653, 0.1703, 0.7665], ["Hf", 0.8848, 0.3398, 0.9172], ["O", 0.6099, 0.5833, 0.7327], ["Al", 0.2356, 0.9313, 0.8961], ["Hf", 0.9883, 0.044, 0.9286], ["N", 0.6065, 0.0046, 0.8125], ["Hf", 0.9634, 0.8185, 0.8395], ["Al", 0.8952, 0.6906, 0.579], ["N", 0.2708, 0.199, 0.5817], ["O", 0.0053, 0.2722, 0.813], ["N", 0.8525, 0.4045, 0.9743], ["O", 0.0316, 0.03, 0.4943], ["O", 0.6242, 0.4407, 0.6499], ["Hf", 0.5114, 0.0112, 0.9317], ["N", 0.257, 0.1584, 0.7998], ["O", 0.6424, 0.5226, 0.8087], ["Hf", 0.3974, 0.7979, 0.6749], ["Hf", 0.6155, 0.0883, 0.5253], ["Hf", 0.637, 0.0683, 0.6691], ["O", 0.9219, 0.4402, 0.6754], ["O", 0.0177, 0.8353, 0.7134], ["N", 0.0212, 0.9668, 0.6278], ["Hf", 0.0194, 0.4766, 0.8384], ["N", 0.6597, 0.1394, 0.467], ["Hf", 0.2951, 0.6336, 0.8599], ["Hf", 0.1712, 0.7816, 0.7567], ["N", 0.3924, 0.9527, 0.8726], ["Hf", 0.1284, 0.8321, 0.5983], ["Hf", 0.486, 0.6259, 0.7812], ["N", 0.1001, 0.5911, 0.4642], ["O", 0.7354, 0.7198, 0.872], ["O", 0.8422, 0.4628, 0.87], ["O", 0.4855, 0.9679, 0.6877], ["Hf", 0.9763, 0.6114, 0.6817], ["O", 0.0533, 0.4289, 0.9039], ["Hf", 0.5933, 0.3273, 0.6029], ["N", 0.0383, 0.651, 0.8536], ["O", 0.2226, 0.4698, 0.5507], ["N", 0.4825, 0.6509, 0.8559], ["N", 0.3957, 0.3845, 0.472], ["Hf", 0.2423, 0.3674, 0.9043], ["Al", 0.5106, 0.2857, 0.9022], ["O", 0.4429, 0.7631, 0.7374], ["O", 0.278, 0.3099, 0.733], ["Hf", 0.8977, 0.908, 0.5192], ["O", 0.109, 0.0287, 0.8715], ["Al", 0.8692, 0.2906, 0.6829], ["O", 0.5192, 0.1644, 0.6282], ["O", 0.4443, 0.4305, 0.5841], ["O", 0.6169, 0.4013, 0.9042], ["Hf", 0.1229, 0.6248, 0.5252], ["O", 0.417, 0.0142, 0.7673], ["O", 0.0214, 0.2195, 0.9495], ["Hf", 0.7482, 0.0613, 0.8584], ["O", 0.5162, 0.7355, 0.5528], ["O", 0.7514, 0.2316, 0.8168], ["O", 0.493, 0.9662, 0.4933], ["O", 0.8527, 0.9654, 0.9654], ["O", 0.8071, 0.2696, 0.7365], ["Hf", 0.1509, 0.2498, 0.63], ["O", 0.5674, 0.1486, 0.8795], ["O", 0.8936, 0.4787, 0.7851], ["O", 0.5134, 0.2272, 0.5452], ["O", 0.8859, 0.9269, 0.8851], ["Hf", 0.3947, 0.846, 0.53], ["O", 0.8517, 0.1619, 0.899], ["N", 0.4197, 0.8834, 0.9686], ["O", 0.7642, 0.2062, 0.6475], ["Hf", 0.1068, 0.0018, 0.6862], ["O", 0.3353, 0.6164, 0.6689], ["Hf", 0.3044, 0.5322, 0.6066], ["O", 0.7321, 0.9658, 0.6275], ["O", 0.2098, 0.7679, 0.8967], ["O", 0.7955, 0.0535, 0.5507], ["Hf", 0.5654, 0.8302, 0.8537], ["O", 0.621, 0.7668, 0.7917], ["Hf", 0.6366, 0.8101, 0.594], ["Hf", 0.6602, 0.5472, 0.8708], ["Hf", 0.3639, 0.1457, 0.7242], ["Hf", 0.8922, 0.93, 0.7514], ["O", 0.9294, 0.5648, 0.5434], ["Hf", 0.7765, 0.7995, 0.9325], ["Hf", 0.5616, 0.908, 0.7531], ["O", 0.3822, 0.2875, 0.8643], ["O", 0.5051, 0.962, 0.5776], ["Hf", 0.432, 0.0931, 0.8304], ["N", 0.2789, 0.5279, 0.9273], ["O", 0.0229, 0.1879, 0.578], ["O", 0.5426, 0.1926, 0.7129], ["O", 0.7682, 0.6613, 0.6152], ["N", 0.8211, 0.6643, 0.7077], ["N", 0.2199, 0.4528, 0.8417], ["N", 0.649, 0.9249, 0.9022], ["Hf", 0.1468, 0.1137, 0.5361], ["O", 0.0224, 0.067, 0.7406], ["O", 0.7299, 0.3518, 0.563], ["Hf", 0.3258, 0.3373, 0.8002], ["O", 0.2489, 0.9605, 0.5559], ["O", 0.4946, 0.2484, 0.7908], ["O", 0.2734, 0.7436, 0.4963], ["O", 0.6412, 0.522, 0.4867], ["N", 0.8652, 0.87, 0.4592], ["O", 0.1247, 0.6023, 0.7257], ["Hf", 0.8866, 0.0887, 0.6103], ["Hf", 0.6703, 0.6077, 0.6687], ["N", 0.6083, 0.1215, 0.9726], ["N", 0.8739, 0.3717, 0.4684], ["Hf", 0.3547, 0.3321, 0.5317], ["O", 0.2891, 0.8929, 0.6329], ["O", 0.2918, 0.6991, 0.7996], ["N", 0.6673, 0.6725, 0.9658], ["N", 0.2533, 0.1254, 0.6684], ["O", 0.2296, 0.2222, 0.4952], ["N", 0.9508, 0.7389, 0.9455], ["N", 0.7184, 0.0038, 0.7292], ["O", 0.9925, 0.1923, 0.6633], ["O", 0.4045, 0.2756, 0.9456], ["O", 0.8605, 0.7725, 0.7886], ["Hf", 0.7688, 0.6184, 0.7676], ["Al", 0.8663, 0.3142, 0.7877], ["O", 0.1269, 0.6276, 0.9855], ["Hf", 0.2598, 0.4848, 0.7069], ["N", 0.0876, 0.8908, 0.7985], ["Hf", 0.7879, 0.4605, 0.5157], ["O", 0.1732, 0.9865, 0.9466], ["O", 0.2451, 0.8967, 0.7155], ["N", 0.2049, 0.4211, 0.6478], ["Hf", 0.0834, 0.6366, 0.922], ["N", 0.0268, 0.7896, 0.5462], ["N", 0.5545, 0.7421, 0.6482], ["O", 0.0158, 0.6898, 0.6247]]}, "structure_after_r2scan": {"lattice_angstrom": [[10.9, 0.0, 0.0], [0.0, 10.9, 0.0], [0.0, 0.0, 31.227]], "sites_fractional": [["Ga", 0.9819, 0.9769, 0.4352], ["Ga", 0.2788, 0.2806, 0.4395], ["Ga", 0.9849, 0.4745, 0.4375], ["Ga", 0.2168, 0.6983, 0.4387], ["Ga", 0.5366, 0.0327, 0.4373], ["Ga", 0.764, 0.255, 0.4358], ["Ga", 0.5124, 0.4721, 0.4465], ["Ga", 0.7734, 0.7694, 0.4228], ["P", 0.1268, 0.3673, 0.3941], ["P", 0.3763, 0.1251, 0.3975], ["P", 0.1295, 0.8647, 0.3969], ["P", 0.3834, 0.6145, 0.3995], ["P", 0.6274, 0.3709, 0.3925], ["P", 0.8821, 0.1229, 0.3927], ["P", 0.6165, 0.8771, 0.3922], ["P", 0.8743, 0.6125, 0.3906], ["Ga", 0.0036, 0.2479, 0.3488], ["Ga", 0.2501, 0.9977, 0.3517], ["Ga", 0.0008, 0.7485, 0.3496], ["Ga", 0.2529, 0.4993, 0.3516], ["Ga", 0.499, 0.2491, 0.3501], ["Ga", 0.7512, 0.0018, 0.349], ["Ga", 0.4912, 0.7441, 0.3506], ["Ga", 0.7439, 0.4964, 0.348], ["P", 0.125, 0.125, 0.3054], ["P", 0.375, 0.375, 0.3054], ["P", 0.125, 0.625, 0.3054], ["P", 0.375, 0.875, 0.3054], ["P", 0.625, 0.125, 0.3054], ["P", 0.875, 0.375, 0.3054], ["P", 0.625, 0.625, 0.3054], ["P", 0.875, 0.875, 0.3054], ["Ga", 0.0, 0.0, 0.2618], ["Ga", 0.25, 0.25, 0.2618], ["Ga", 0.0, 0.5, 0.2618], ["Ga", 0.25, 0.75, 0.2618], ["Ga", 0.5, 0.0, 0.2618], ["Ga", 0.75, 0.25, 0.2618], ["Ga", 0.5, 0.5, 0.2618], ["Ga", 0.75, 0.75, 0.2618], ["P", 0.125, 0.375, 0.2182], ["P", 0.375, 0.125, 0.2182], ["P", 0.125, 0.875, 0.2182], ["P", 0.375, 0.625, 0.2182], ["P", 0.625, 0.375, 0.2182], ["P", 0.875, 0.125, 0.2182], ["P", 0.625, 0.875, 0.2182], ["P", 0.875, 0.625, 0.2182], ["Ga", 0.0, 0.25, 0.1745], ["Ga", 0.25, 0.0, 0.1745], ["Ga", 0.0, 0.75, 0.1745], ["Ga", 0.25, 0.5, 0.1745], ["Ga", 0.5, 0.25, 0.1745], ["Ga", 0.75, 0.0, 0.1745], ["Ga", 0.5, 0.75, 0.1745], ["Ga", 0.75, 0.5, 0.1745], ["P", 0.125, 0.125, 0.1309], ["P", 0.375, 0.375, 0.1309], ["P", 0.125, 0.625, 0.1309], ["P", 0.375, 0.875, 0.1309], ["P", 0.625, 0.125, 0.1309], ["P", 0.875, 0.375, 0.1309], ["P", 0.625, 0.625, 0.1309], ["P", 0.875, 0.875, 0.1309], ["Ga", 0.9997, 0.004, 0.0867], ["Ga", 0.2469, 0.2495, 0.085], ["Ga", 0.0031, 0.4999, 0.0865], ["Ga", 0.2514, 0.7483, 0.0859], ["Ga", 0.497, 0.0019, 0.0859], ["Ga", 0.7404, 0.2612, 0.0867], ["Ga", 0.497, 0.5015, 0.086], ["Ga", 0.748, 0.7541, 0.0885], ["P", 0.1353, 0.3848, 0.0381], ["P", 0.3611, 0.1166, 0.0407], ["P", 0.1225, 0.8729, 0.0424], ["P", 0.3891, 0.6348, 0.0391], ["P", 0.6135, 0.3835, 0.0388], ["P", 0.8764, 0.143, 0.0456], ["P", 0.6335, 0.8826, 0.0443], ["P", 0.8657, 0.6223, 0.0469], ["Ga", 0.9652, 0.2978, 0.0033], ["Ga", 0.2749, 0.9503, 0.9957], ["Ga", 0.9989, 0.7336, 0.0049], ["Ga", 0.2582, 0.5297, 0.9924], ["Ga", 0.4992, 0.2327, 0.9996], ["Ga", 0.7347, 0.0395, 0.0041], ["Ga", 0.5229, 0.7591, 0.9943], ["Ga", 0.736, 0.5262, 0.9958], ["Hf", 0.0798, 0.0819, 0.8071], ["Hf", 0.335, 0.0621, 0.6142], ["O", 0.375, 0.4928, 0.763], ["O", 0.2546, 0.6984, 0.5812], ["O", 0.7756, 0.7959, 0.5523], ["O", 0.847, 0.9956, 0.8105], ["Hf", 0.6347, 0.1707, 0.7687], ["Hf", 0.882, 0.3326, 0.9169], ["O", 0.6165, 0.6043, 0.7306], ["Al", 0.2257, 0.9265, 0.8958], ["Hf", 0.9835, 0.039, 0.9275], ["N", 0.5915, 0.0211, 0.8114], ["Hf", 0.9239, 0.7989, 0.8383], ["Al", 0.8846, 0.6837, 0.5756], ["N", 0.2445, 0.2068, 0.585], ["O", 0.9971, 0.2514, 0.8158], ["N", 0.8451, 0.3993, 0.9731], ["O", 0.0235, 0.0279, 0.4954], ["O", 0.6097, 0.4364, 0.6479], ["Hf", 0.5082, 0.0166, 0.9336], ["N", 0.2472, 0.1557, 0.7952], ["O", 0.6473, 0.5297, 0.8055], ["Hf", 0.3945, 0.7931, 0.6724], ["Hf", 0.6122, 0.0977, 0.5225], ["Hf", 0.6121, 0.0669, 0.6692], ["O", 0.9527, 0.378, 0.6609], ["O", 0.0029, 0.8393, 0.7124], ["N", 0.996, 0.9503, 0.6226], ["Hf", 0.0127, 0.4705, 0.8389], ["N", 0.65, 0.144, 0.4642], ["Hf", 0.2873, 0.6282, 0.8581], ["Hf", 0.1557, 0.7885, 0.7567], ["N", 0.383, 0.9491, 0.8724], ["Hf", 0.1141, 0.8237, 0.5975], ["Hf", 0.4897, 0.629, 0.7802], ["N", 0.0952, 0.591, 0.4623], ["O", 0.7521, 0.7137, 0.8714], ["O", 0.8331, 0.4528, 0.8695], ["O", 0.4579, 0.9684, 0.6871], ["Hf", 0.0002, 0.5551, 0.6713], ["O", 0.0463, 0.4277, 0.9039], ["Hf", 0.5773, 0.3178, 0.602], ["N", 0.0233, 0.6447, 0.8527], ["O", 0.2105, 0.4709, 0.5502], ["N", 0.4753, 0.6454, 0.8544], ["N", 0.3858, 0.3803, 0.4722], ["Hf", 0.2306, 0.3628, 0.9047], ["Al", 0.4962, 0.2875, 0.901], ["O", 0.4295, 0.7606, 0.7346], ["O", 0.2738, 0.3087, 0.7315], ["Hf", 0.8907, 0.9046, 0.5185], ["O", 0.1093, 0.0295, 0.871], ["Al", 0.8563, 0.2639, 0.6828], ["O", 0.4943, 0.1642, 0.6286], ["O", 0.4318, 0.4257, 0.5838], ["O", 0.5954, 0.408, 0.9002], ["Hf", 0.117, 0.6227, 0.5229], ["O", 0.4001, 0.005, 0.7712], ["O", 0.021, 0.2173, 0.9477], ["Hf", 0.7359, 0.0583, 0.8593], ["O", 0.5116, 0.733, 0.5499], ["O", 0.7444, 0.2268, 0.8172], ["O", 0.4914, 0.9672, 0.4973], ["O", 0.8481, 0.9637, 0.9648], ["O", 0.7985, 0.2652, 0.7361], ["Hf", 0.1161, 0.2575, 0.6326], ["O", 0.5564, 0.1484, 0.8817], ["O", 0.8996, 0.4562, 0.7845], ["O", 0.4919, 0.2189, 0.5453], ["O", 0.8844, 0.9228, 0.8849], ["Hf", 0.3848, 0.8454, 0.5331], ["O", 0.844, 0.1562, 0.8992], ["N", 0.4154, 0.8831, 0.9676], ["O", 0.7416, 0.2015, 0.6473], ["Hf", 0.0824, 0.9953, 0.6827], ["O", 0.3452, 0.6076, 0.6662], ["Hf", 0.2952, 0.5314, 0.605], ["O", 0.7078, 0.9667, 0.6259], ["O", 0.203, 0.7631, 0.8953], ["O", 0.7839, 0.0496, 0.5483], ["Hf", 0.533, 0.8332, 0.8564], ["O", 0.5887, 0.7848, 0.7963], ["Hf", 0.6249, 0.807, 0.5932], ["Hf", 0.6603, 0.5475, 0.8686], ["Hf", 0.3294, 0.1241, 0.7263], ["Hf", 0.877, 0.9299, 0.7515], ["O", 0.9164, 0.5566, 0.5407], ["Hf", 0.7731, 0.798, 0.9327], ["Hf", 0.5444, 0.911, 0.7531], ["O", 0.3633, 0.2765, 0.8645], ["O", 0.4672, 0.939, 0.5871], ["Hf", 0.4187, 0.096, 0.8312], ["N", 0.2718, 0.5236, 0.9261], ["O", 0.9982, 0.1885, 0.5803], ["O", 0.5143, 0.1781, 0.7167], ["O", 0.7564, 0.652, 0.6111], ["N", 0.8398, 0.5862, 0.699], ["N", 0.2117, 0.4488, 0.8408], ["N", 0.6393, 0.921, 0.9011], ["Hf", 0.1286, 0.1171, 0.5392], ["O", 0.0032, 0.0667, 0.7436], ["O", 0.7105, 0.3277, 0.5589], ["Hf", 0.3173, 0.3361, 0.7983], ["O", 0.2304, 0.9639, 0.5596], ["O", 0.4871, 0.2561, 0.7954], ["O", 0.2639, 0.7449, 0.4967], ["O", 0.634, 0.5148, 0.4864], ["N", 0.858, 0.8701, 0.4584], ["O", 0.1264, 0.5966, 0.721], ["Hf", 0.8639, 0.0766, 0.6097], ["Hf", 0.6708, 0.5973, 0.665], ["N", 0.6092, 0.1197, 0.9738], ["N", 0.8669, 0.3698, 0.4672], ["Hf", 0.3396, 0.3284, 0.5317], ["O", 0.2497, 0.8889, 0.6414], ["O", 0.2767, 0.703, 0.7991], ["N", 0.6623, 0.6699, 0.9642], ["N", 0.223, 0.1286, 0.6677], ["O", 0.217, 0.2172, 0.4965], ["N", 0.9462, 0.7381, 0.9454], ["N", 0.7014, 0.0014, 0.7275], ["O", 0.9664, 0.1496, 0.6659], ["O", 0.3978, 0.2679, 0.9459], ["O", 0.8398, 0.7533, 0.78], ["Hf", 0.7832, 0.5892, 0.7599], ["Al", 0.8645, 0.2952, 0.7879], ["O", 0.1216, 0.6252, 0.9842], ["Hf", 0.2677, 0.4849, 0.7064], ["N", 0.0568, 0.8789, 0.7994], ["Hf", 0.7777, 0.4494, 0.5155], ["O", 0.1655, 0.9794, 0.9465], ["O", 0.2247, 0.9287, 0.7239], ["N", 0.187, 0.4329, 0.6486], ["Hf", 0.0775, 0.6357, 0.921], ["N", 0.0174, 0.7803, 0.5442], ["N", 0.5567, 0.7435, 0.6496], ["O", 0.0106, 0.6666, 0.6207]]}, "definitions": "The barrier for holes is the channel's valence edge less the insulator's, and that for electrons is the insulator's conduction edge less the channel's. By our own rule, the glass's valence edge passes over one filled level for every 20 anions, which in oxides usually puts it 0.2 to 0.7 eV under the highest, and with nitrogen can put it further. Its conduction edge passes over up to as many empty levels that are spread over fewer than ten atoms.", "run_times": ["r²SCAN and HSE06 on the channel's crystal in our DFT code (8 atoms): 15 s on 16 vCPUs (AMD EPYC).", "melt, quench and vibrations of the glass with PET-MAD, 6 runs (105 atoms): 884 to 3,028 s each on 4 vCPUs (AMD EPYC, Intel Xeon).", "r²SCAN relaxation of the glass in our DFT code, 6 runs (105 atoms): 165 to 512 s each on 16 vCPUs (AMD EPYC, Intel Xeon).", "levels of the glass in our DFT code, once with HSE06 and twice with dielectric-dependent PBE0, 6 runs (105 atoms): 536 to 952 s each on 16 vCPUs (AMD EPYC, Intel Xeon).", "melt and quench of the insulator on the channel with PET-MAD, 10 runs (225 atoms): 927 to 1,206 s each on 16 vCPUs (AMD EPYC).", "r²SCAN relaxation of the stack in our DFT code, 10 runs (225 atoms): 258 to 734 s each on 16 vCPUs (AMD EPYC, Intel Xeon)."]}